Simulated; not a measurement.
{"formula": "NaLi3Pb2O6", "space_group": "C2/m", "property": "effective masses", "method": {"name": "r²SCAN without spin–orbit coupling or phonons, as the bare bands' conductivity masses, averaged over each edge's carriers at 300 K", "program": "The DFT code and BoltzTraP2 26.3.1", "known_error": "In our tests against HSE06 with spin–orbit coupling, r²SCAN's mean masses were 8% off for the electrons of 12 semiconductors and 13% off for the holes of nine, which were mostly too light."}, "notes": ["A carrier's mass is the harmonic mean over directions.", "The distance to the next band is the least at one k-point, among the states within 0.1 eV of the edge.", "Coordinates of k are in the reciprocal axes of the conventional cell.", "The remaining notes are on the crystal's structure and ground state.", "The gap in r²SCAN is typically 20 to 30% too narrow, by our tests."], "caution": "Some of these results are doubtful; see the notes after them.", "values": {"electron_mass_mₑ": 0.39, "electron_masses_by_direction_mₑ": {"at 7° from the normal to the bc plane": 0.37, "along b": 0.38, "at 7° from c": 0.43}, "electron_density_of_states_mass_mₑ": 0.38, "effective_density_of_conduction_states_at_300_K_per_cm3": 6e+18, "conduction_bottom_at": "Γ", "distance_to_the_next_conduction_band_eV": 2.44, "hole_mass_mₑ": 3.0, "hole_masses_by_direction_mₑ": {"at 2° from the normal to the bc plane": 2.1, "at 2° from c": 3.1, "along b": 5.0}, "hole_density_of_states_mass_mₑ": 7.8, "effective_density_of_valence_states_at_300_K_per_cm3": 5.5e+20, "valence_top_at": "zone-boundary point k = (0, 0, 0.5)", "distance_to_the_next_valence_band_eV": 0.0}, "structure": {"cell": {"a": 5.511, "b": 9.666, "c": 5.499, "beta": 109.92}, "sites": [["Na", "2a", 0, 0, 0], ["Li", "2d", 0, 0.5, 0.5], ["Li", "4g", 0, 0.3331, 0], ["Pb", "4h", 0, 0.1666, 0.5], ["O", "4i", 0.2485, 0, 0.7229], ["O", "8j", 0.2447, 0.1789, 0.2577]], "relaxed_in": "r²SCAN", "starting_structure": "a calculated one from the Open Quantum Materials Database"}, "ground_state": {"method": "r²SCAN", "program": "dft", "energy_above_hull_meV_per_atom": 16, "magnetic_order": "none"}, "notes_on_the_results": {"notes": ["A check of the slopes at some points suggests that the interpolation makes the holes about 9% too heavy."]}, "run_times": {"this_property": ["r²SCAN single point with band energies, 5 runs (12 atoms, 80 k-points): from 5 s (bands at 125 k-points) to 12 s (bands at 267 k-points) on 16 vCPUs (Intel Xeon), summing to 37 s.", "r²SCAN single point with band energies (12 atoms, 80 k-points, bands at 1 k-point): 8 s on 4 vCPUs (Intel Xeon).", "BoltzTraP2, band interpolation and Boltzmann transport (12 atoms, 7 bands, 653 irreducible k-points): 7 s on 4 vCPUs (AMD EPYC).", "Together these used 11 vCPU-minutes."]}}